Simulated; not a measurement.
{"property": "XPS core-level shifts at a defect", "host": "wurtzite AlN", "formula": "AlN", "space_group": "P6_3mc", "defect": "Ru on a site of Al", "symbol": "Ru_Al(+1)", "charge": 1, "series": ["Core-level shifts of the host's atoms around a guest on a site of Al in wurtzite AlN"], "method": "Every value is calculated by DFT, and not measured, in the plane-wave PAW program VASP 6.6.1. The cell has 160 sites, on a lattice from r²SCAN in our DFT code, with one mean-value k-point, a cutoff of 410 eV and the PAW files Al_GW, N and Ru_pv. The start is the lowest state of this charge in an earlier search of many sites, shapes and spins, in r²SCAN and HSE06. Its relaxation is in the meta-GGA r²SCAN, as a closed shell. That state's bonds, charges and core levels are used to choose at most three atoms, within 5.5 Å of the defect. On that structure, r²SCAN, the screened hybrid HSE06 and the GGA PBEsol give each one's binding energy as the difference of two total energies (ΔSCF), without and with a whole core hole. Its electron leaves the cell, the valence electrons relax, and the atoms and the other core electrons are held. The hole has no spin, and there is no spin–orbit coupling. Such an energy holds a constant of the PAW file, so only its shift is given, from a reference in the same supercell. Our own code aligns each cell with the perfect one by its far atoms' core levels, and takes out the potential of a charged defect's images, as Kumagai and Oba's point charges (Phys. Rev. B 89, 195205) in the crystal's calculated static permittivity. Bader charges are from critic2, with the smooth valence density summed in the whole density's basins, so they can differ from all-electron ones. The warm-ups start from neutral atoms' density, which in a charged cell draws a harmless warning from VASP's mixer (BRMIX).", "definitions": "A positive shift is to a higher binding energy. It's that between two peaks of one sample, with one Fermi level, in the limit of few defects. A defect that moves the Fermi level also moves all the peaks together, which isn't counted. A charged defect's own potential is counted, with no screening by free carriers or by a nearby defect of the other sign. The initial-state part is from the Kohn–Sham core level in the ground state, and the screening part is the rest, which is negative where the electrons screen the hole better than at the reference. The final state is the one that an SCF with a closed shell reached, and there are no satellites, widths or intensities. Few atoms lie beside a dilute defect, so a shift doesn't show that its peak could be seen. A small v is a vacancy.", "lab_check": "This method missed its lab check, whose mark was a mean miss of 25%. On 36 shifts of a host's atom with one or two known bonds changed, r²SCAN's mean miss was 0.63 eV, or 56% of the measured shifts' mean size (59% in HSE06 and 52% in PBEsol). Of the 34 that were measured at 0.3 eV or more, it gave 33 the right sign and 1 almost no shift, but it gave the smaller shift of Si–H in silicon the wrong sign. All are lines of O, C, Si, Ge or As, so no metal's line was checked, and none was measured at a lone defect in a bulk crystal. They are of the same bond at a surface, at an interface or in a film, where its strain, screening and charge differ. Our shift was too large in 13 of the 14 where our defect was charged (mostly O–H), and too small in 15 of the 22 where it was neutral. On 6 shifts between two forms of a guest, mostly in heavily doped or implanted samples, r²SCAN's mean miss was 2.55 eV (89%), with every sign right. Most of that miss is from two shifts in SiO₂ between forms of opposite charge, which it made about 2.5 times too large.", "known_error": "In our tests in r²SCAN, a cell about twice as large moved 35 shifts at 16 charged defects by a mean 0.02 eV (1.5% of their mean size) and at most 0.08, and 12 shifts at 6 neutral ones by a mean 0.04 eV (6%) and at most 0.15, at a deep defect in silicon. A cutoff of 600 eV with harder PAW files for the light elements moved 20 shifts by a mean 0.01 eV (0.7%). Like atoms' core levels in the perfect cells differ by up to 0.04 eV, and mostly by under 0.01, so a shift of under 0.1 eV means little. Searching 47 defects again, with three times the random moves, found a state that was over 0.1 eV lower at 5 of their 154 stable charges (3%), all in oxides.", "notes": ["Ru's own line isn't given, as this defect is the reference for Ru's other forms in this crystal.", "In our tests on a few gas molecules, the frozen core of this PAW file for Al put two Al 2p shifts a mean 0.15 eV (12%) off all-electron ΔSCF's in PySCF."], "lines": [{"line": "N 1s", "atom": "N2", "which": "the N whose bonds the defect changes most, or one of several such, which is on or near a site of its own, 1.9 Å from the nearest part of the defect", "neighbours_in_r²SCAN": "3 Al at 1.91 to 1.92 Å and 1 Ru at 1.95 Å", "Bader_charge_in_r²SCAN_e": -1.92, "against": "the line of N in the perfect crystal", "shift_eV": {"r²SCAN": 1.0, "HSE06": 1.04, "PBEsol": 1.0}, "agreement_between_methods": "The three methods agree on the sign. They span 0.04 eV, or 4% of their mean size.", "parts_in_r²SCAN_eV": {"initial_state": 1.55, "screening": -0.55}, "alignment_and_images_included_in_r²SCAN_eV": 0.45, "reference_sites_in_r²SCAN": [{"neighbours": "4 Al at 1.89 to 1.90 Å", "Bader_charge_e": -2.4}]}, {"line": "Al 2p", "atom": "Al17", "which": "of the Al at and around the defect, the one with the largest initial-state shift, which is on or near a site of its own, 4.8 Å from the nearest part of the defect", "neighbours_in_r²SCAN": "4 N at 1.88 to 1.96 Å", "Bader_charge_in_r²SCAN_e": 2.4, "against": "the line of Al in the perfect crystal", "shift_eV": {"r²SCAN": 0.56, "HSE06": 0.57, "PBEsol": 0.54}, "agreement_between_methods": "The three methods agree on the sign. They span 0.03 eV, or 5% of their mean size.", "parts_in_r²SCAN_eV": {"initial_state": 0.59, "screening": -0.03}, "alignment_and_images_included_in_r²SCAN_eV": 0.41, "reference_sites_in_r²SCAN": [{"neighbours": "4 N at 1.89 to 1.90 Å", "Bader_charge_e": 2.4}]}], "structure_in_r²SCAN": {"shape": "One Ru lies on a 4-fold site of Al, with 4 N at 1.95 to 2.05 Å.", "largest_force_eV_per_Å": 0.02, "nearest_and_most_shifted_atoms": {"columns": "atom, x, y and z (Å from the defect's middle), Bader charge (e), and initial-state shift (eV; Al 2p and N 1s) from its own site in the perfect crystal, or for one of the defect's own atoms from its reference", "rows": ["Ru1 0.000 0.000 0.000 +1.19 –", "N2 1.641 -0.947 -0.446 -1.92 +1.55", "N3 -1.641 -0.947 -0.447 -1.92 +1.55", "N4 0.000 1.896 -0.446 -1.92 +1.53", "N5 0.001 0.000 2.051 -1.99 +1.29", "N6 0.000 0.000 -2.835 -2.36 +0.92", "Al7 0.000 1.834 -2.364 +2.40 +0.54", "Al8 -1.587 -0.917 -2.366 +2.40 +0.55", "Al9 1.588 -0.917 -2.366 +2.40 +0.55", "Al10 -3.159 0.018 0.196 +2.40 +0.51", "Al11 3.160 0.017 0.196 +2.40 +0.51", "Al12 -1.567 -2.746 0.195 +2.40 +0.51", "Al13 1.567 -2.746 0.196 +2.40 +0.51", "Al14 1.595 2.731 0.195 +2.40 +0.51", "Al15 -1.595 2.732 0.195 +2.40 +0.51", "Al16 -1.565 -0.904 2.657 +2.40 +0.46", "Al17 0.001 0.000 -4.796 +2.40 +0.59"]}, "primitive_cell_Å": ["3.1071 0.0000 0.0000", "-1.5536 2.6908 0.0000", "0.0000 0.0000 4.9789"], "supercell_matrix": [[-4, 0, 0], [1, -2, 2], [2, 5, 0]], "nearest_image_Å": 12.4}, "run_times": ["r²SCAN relaxation in VASP, with core levels and a triplet's single point (160 atoms): 728 s on 16 vCPUs (AMD EPYC).", "r²SCAN relaxation of the perfect cell in VASP, with core levels (160 atoms): 205 s on 16 vCPUs (AMD EPYC).", "r²SCAN single point in VASP, and its Bader charges in critic2, 2 runs (160 atoms): 167 to 245 s each on 16 vCPUs (AMD EPYC).", "r²SCAN single points without a core hole and with each, in VASP, from a semilocal warm-up, 3 runs (160 atoms): 252 to 470 s each on 16 vCPUs (AMD EPYC, Intel Xeon).", "HSE06 single point without a core hole, in VASP, from a semilocal warm-up, 2 runs (160 atoms): 627 to 705 s each on 16 vCPUs (AMD EPYC, Intel Xeon).", "HSE06 single point with a core hole, in VASP, from a semilocal warm-up, 4 runs (160 atoms): 383 to 604 s each on 16 vCPUs (AMD EPYC, Intel Xeon).", "PBEsol single points without a core hole and with each, in VASP, from a semilocal warm-up, 3 runs (160 atoms): 89 to 370 s each on 16 vCPUs (Intel Xeon).", "PBEsol single point without a core hole, in VASP, from a semilocal warm-up (160 atoms): 59 s on 16 vCPUs (Intel Xeon)."]}